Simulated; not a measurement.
{"series": "Capture at the (+2/+1) level of As_Ga in zinc-blende GaAs, alone and with a neighbouring defect", "what_changes": "the neighbour", "about": "These values are gathered from the members' own records, and the series may have further members that aren't given here. A pair of members is compared in the methods that have both. The methods disagree on it if two put it in opposite orders, each by more than any stated margin, and it's otherwise too close to tell if one is within that margin. Signs are counted likewise. A percentage is null where the mean size is within the margin. Agreement between methods doesn't show that they're right.", "quantities": [{"quantity": "the level above the valence band, in eV", "methods_and_checks": ["DFT, in supercells of 120 to 224 sites, with the screened hybrid HSE06, r²SCAN with 1/ε∞ of exact exchange (DD-r²SCAN), the middle-range hybrid HISS and plain r²SCAN. Each has its own band edges and its own curves, along the line between the two charges' minima. A small v is a vacancy. HSE06's levels passed their lab check, missing 55 measured ones, mostly in Si, Ge and GaN, by 0.13 eV on average (10% of the gap), while HISS's and r²SCAN's failed it. HSE06's differences within a host missed by 0.14 eV, nearly their own mean size, its only three in oxides were about 0.4 eV too shallow, and no gate oxide or silicon nitride was checked."], "members": [{"member": "As_Ga", "HSE06": 0.49, "DD-r²SCAN": 0.41, "HISS": 0.68}, {"member": "As_Ga–B_Ga", "DD-r²SCAN": 0.3, "HISS": 0.56, "r²SCAN": 0.11}, {"member": "As_Ga–Si_Ga", "note": "Its own record has further notes.", "HSE06": 0.48, "DD-r²SCAN": 0.47, "HISS": 0.67}, {"member": "As_Ga–As_Ga", "note": "+1 is never the stable charge. Its own record has further notes.", "HSE06": 0.81, "DD-r²SCAN": 0.73, "HISS": 0.99, "r²SCAN": 0.52}, {"member": "As_Ga–Sn_Ga", "note": "Its own record has further notes.", "HSE06": 0.57, "DD-r²SCAN": 0.55, "HISS": 0.76, "r²SCAN": 0.33}]}, {"quantity": "the mean of the two charges' relaxation energies, in eV", "methods_and_checks": ["DFT, in supercells of 120 to 224 sites, with the screened hybrid HSE06, r²SCAN with 1/ε∞ of exact exchange (DD-r²SCAN), the middle-range hybrid HISS and plain r²SCAN. Each has its own band edges and its own curves, along the line between the two charges' minima. A small v is a vacancy. These missed their lab check: 20 in HSE06, mostly in GaN, were too large by 0.17 eV on average (53% of their mean), as an offset and not a factor, though changes within a host were good to 28%."], "members": [{"member": "As_Ga"}, {"member": "As_Ga–B_Ga"}, {"member": "As_Ga–Si_Ga", "note": "Its own record has further notes."}, {"member": "As_Ga–As_Ga", "note": "+1 is never the stable charge. Its own record has further notes."}, {"member": "As_Ga–Sn_Ga", "note": "Its own record has further notes."}]}, {"quantity": "the classical barrier to capturing an electron, in eV, where the level is in the gap and the curves give one under 2.5", "methods_and_checks": ["DFT, in supercells of 120 to 224 sites, with the screened hybrid HSE06, r²SCAN with 1/ε∞ of exact exchange (DD-r²SCAN), the middle-range hybrid HISS and plain r²SCAN. Each has its own band edges and its own curves, along the line between the two charges' minima. A small v is a vacancy. These missed their lab check: half of 16 in HSE06 were 0.12 to 2.3 eV where the measured activation energy is under 0.09, so a high one doesn't show that the real capture is slow."], "members": [{"member": "As_Ga", "note": "HSE06's, DD-r²SCAN's, HISS's and r²SCAN's rest on an extended curve."}, {"member": "As_Ga–B_Ga", "note": "HSE06's, DD-r²SCAN's and r²SCAN's rest on an extended curve."}, {"member": "As_Ga–Si_Ga", "note": "Its own record has further notes. r²SCAN's rests on an extended curve."}, {"member": "As_Ga–As_Ga", "note": "+1 is never the stable charge. Its own record has further notes. HSE06's is 0.1 to 0.4, by where the extension begins. In HSE06 the range of the electron's barrier includes an extension from a point at which two orbitals seem to mix, which tends to be too high."}, {"member": "As_Ga–Sn_Ga", "note": "Its own record has further notes."}]}, {"quantity": "the classical barrier to capturing a hole, in eV, where the level is in the gap and the curves give one under 2.5", "methods_and_checks": ["DFT, in supercells of 120 to 224 sites, with the screened hybrid HSE06, r²SCAN with 1/ε∞ of exact exchange (DD-r²SCAN), the middle-range hybrid HISS and plain r²SCAN. Each has its own band edges and its own curves, along the line between the two charges' minima. A small v is a vacancy. These missed their lab check: half of 16 in HSE06 were 0.12 to 2.3 eV where the measured activation energy is under 0.09, so a high one doesn't show that the real capture is slow."], "members": [{"member": "As_Ga", "r²SCAN": 0.01}, {"member": "As_Ga–B_Ga", "HSE06": 0.03, "DD-r²SCAN": 0.01, "r²SCAN": 0.01}, {"member": "As_Ga–Si_Ga", "note": "Its own record has further notes.", "r²SCAN": 0.04}, {"member": "As_Ga–As_Ga", "note": "+1 is never the stable charge. Its own record has further notes. HSE06's, DD-r²SCAN's and HISS's rest on an extended curve."}, {"member": "As_Ga–Sn_Ga", "note": "Its own record has further notes."}]}]}